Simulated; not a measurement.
{"property": "adsorption energy", "adsorbate": "Hf(NMe2)4", "adsorbate_name": "tetrakis(dimethylamido)hafnium", "adsorbate_formula": "C8H24HfN4", "surface": "bare α-MoO₃(010)", "series": ["Adsorption of compounds of Hf on bare α-MoO₃(010), changing the ligands", "Adsorption of Hf(NMe2)4 on bare oxides, changing the oxide"], "definition": "The energy of the slab with one adsorbate, less those of the relaxed clean slab and the free adsorbate, so that a negative one means binding. It has no zero-point, thermal or spin–orbit term.", "method": "Plane-wave PAW DFT, with a dipole correction and Gaussian smearing of 0.01 eV, extrapolated to none. r²SCAN+rVV10 relaxed the slabs at a cutoff of 570 eV with a shifted 2×2 mesh. rev-vdW-DF2, RPBE-D3 and HSE06-D3 are self-consistent single points on those structures, at 510 eV. D3 is the dftd3 library's, with zero damping for RPBE and Becke–Johnson damping for HSE06. The free adsorbate is in a box, at Γ, relaxed from a conformer that the learned potential OrbMol chose. The DFT code's cutoffs are the middle of a smooth edge, and its single points have its search for lower electronic states. Its runs with the adsorbate are spin-polarised, with a free moment. This state may have a partly filled band, so it and the clean slab also had single points with a shifted 4×4 mesh. Those move its energy in r²SCAN+rVV10 only by 0.01 eV (1% of the first value), and the first mesh's values are kept.", "slab": "The slab was cut from the bulk crystal, with one double layer of octahedra, of which the lower Mo and two in three of their O are held. Its cell has 54 O and 18 Mo, and one adsorbate on one side, which is 0.77 per nm².", "search": "The learned potential PET-MAD with D3 and another learned potential proposed poses from 240 starts and 48 further moves. DFT took a few steps in 10 trials, and went on to relax 5. The search was for the whole molecule, and didn't look for its reactions, whose products may lie much lower. Starts were put in contact, so a barrier may lie between the gas and a structure here.", "known_errors": "Against 25 measured energies of small molecules on bare MgO, TiO₂ and ZnO, r²SCAN+rVV10 passed our check. It missed them by 0.12 eV on average (20% of their mean), always binding too strongly, and changes between like cases by 0.08 eV (23%). The other methods' errors in the energies were 9% in rev-vdW-DF2, 17% in RPBE-D3, 24% in HSE06-D3 and 19% in ωB97M-V. None of those adsorbates had Hf, so this case counts as unchecked. In 76 adsorptions of molecules on silicon and, less often, its oxide and nitride, mostly weak ones, the mean differences from our values corrected to CCSD(T) were 8% (0.05 eV) for r²SCAN+rVV10, 10% for rev-vdW-DF2, 12% for ωB97M-V, 15% for RPBE-D3 and 17% for HSE06-D3. In 70 random cases, two searches that were at least as thorough as this one differed by over 0.05 eV in five (by up to 1.2 eV, or about 50%), and in a sixth only one of them found a minimum with the molecule whole. So a lower structure is missed in a few per cent or more. In 25 cases, 1.3 to 2 times the area moved the energy by 0.02 eV on average (1%), and 0.19 at most. In 27 cases on nine crystalline faces, a slab half as thick again moved it by 0.01 eV on average (1%) and 0.08 at most, but on rutile TiO₂(110) the thickness moved it by up to 0.3 eV (12%).", "notes": ["The face's indices are those of the setting Pbnm. The slab is one sheet, which is too thin for a step that removes Mo."], "doubts": ["Some of these results are doubtful; see the notes after them."], "adsorption_energy_eV": {"r²SCAN+rVV10": -1.86, "rev-vdW-DF2": -1.67, "RPBE-D3": -1.55, "HSE06-D3": -1.42}, "agreement": "The 4 functionals agree on the sign. They span 0.44 eV, or 24% of r²SCAN+rVV10's value.", "log10_of_the_desorption_rate_per_s": {"about": "Only an estimate, which takes the binding energy for the barrier. Its prefactor of 1e16 per second is assumed, and could be off by two or three powers of ten. Each 0.1 eV of error in the energy is about another, and r²SCAN+rVV10 mostly binds too strongly, so the true rate is probably higher, and may lie outside the range. A reaction may come first.", "150 °C": {"r²SCAN+rVV10": -6, "range_over_the_functionals": [-6, -1]}, "300 °C": {"r²SCAN+rVV10": 0, "range_over_the_functionals": [0, 4]}}, "in_r²SCAN+rVV10": {"geometry": {"about": "A bond here is a distance within 0.4 Å of the sum of two covalent radii, or 0.3 Å with H.", "binding": "Its Hf is bonded to 1 O of the surface.", "bonds_to_the_surface": {"adsorbate Hf (which had bonds to 4 N) to surface O (which had bonds to 1 Mo)": {"ang": [2.19], "bond_index_ICOBI": [0.42]}}, "height_of_its_lowest_C_over_the_outermost_O_ang": 1.75, "its_most_changed_bonds_free_and_adsorbed_ang": {"Hf–N": [[2.035, 2.178], [2.034, 2.122], [2.034, 2.005], [2.034, 2.015]], "C–H": [[1.092, 1.102], [1.101, 1.093], [1.101, 1.093], [1.101, 1.093]]}, "largest_move_in_the_slab_but_for_H_ang": {"O": 0.13}, "shortest_distance_to_its_periodic_images_ang": 4.05}, "parts_of_the_energy_eV": {"straining_the_slab": 0.42, "straining_the_adsorbate": 1.65, "between_its_periodic_images_without_the_slab": -0.02, "joining_the_two_in_those_shapes": -3.91}, "rVV10's_term_within_the_whole_eV": -0.68, "bader_charges_e": {"net_on_the_adsorbate's_atoms": 0.99, "at_its_closest_bonds_before_and_after": {"adsorbate Hf (which had bonds to 4 N)": [2.4, 2.46], "surface O (which had bonds to 1 Mo)": [-0.7, -1.0]}}, "dipole_of_the_free_adsorbate_debye": 0.01, "shift_of_the_vacuum_level_on_adsorption_eV": -2.16, "moments_muB": {"free_adsorbate": 0.0, "clean_slab": 0.0, "slab_with_the_adsorbate": 0.0, "of_which_on_the_adsorbate_by_hirshfeld": 0.97, "largest_on_an_atom_of_the_slab": {"Mo": -0.16}}, "other_relaxed_structures": [{"binding": "No atom of it is within bonding distance of the surface, and it has no ordinary hydrogen bond.", "energy_from_the_same_zero_eV": -1.2}], "structure": {"about": "In Å, from the slab's nearest atom, with z along the outward normal.", "cell_ang": [[11.036, 0.0, 0.0], [0.0, 11.71, 0.0], [0.0, 0.0, 30.0]], "adsorbate": ["Hf 0.05 -0.01 2.19", "C -0.19 -3.00 3.14", "N 0.48 -1.95 2.39", "C 1.75 -2.38 1.86", "H -0.40 -3.86 2.50", "H 0.43 -3.34 3.98", "H -1.14 -2.64 3.54", "H 2.48 -2.62 2.65", "H 2.20 -1.60 1.22", "H 1.64 -3.27 1.23", "C -2.90 0.06 3.13", "N -1.86 0.64 2.32", "C -2.26 1.88 1.70", "H -2.56 -0.85 3.62", "H -3.23 0.76 3.92", "H -3.78 -0.19 2.52", "H -1.50 2.25 1.00", "H -2.43 2.68 2.44", "H -3.19 1.76 1.13", "C 1.29 -0.38 5.11", "N 0.28 0.29 4.33", "C -0.28 1.41 5.04", "H 1.71 -1.22 4.56", "H 0.87 -0.76 6.06", "H 2.11 0.30 5.39", "H -1.04 1.90 4.44", "H -0.73 1.08 5.99", "H 0.50 2.14 5.31", "C 3.00 1.12 2.61", "N 1.62 1.41 2.32", "C 1.33 2.82 2.45", "H 3.21 0.06 2.54", "H 3.66 1.65 1.91", "H 3.26 1.47 3.63", "H 0.27 3.03 2.28", "H 1.61 3.18 3.45", "H 1.90 3.40 1.71"], "nearest_atoms_of_the_slab": ["O 0.00 0.00 0.00", "O -0.13 -4.02 -0.07", "O -3.83 -0.15 -0.04", "O -0.09 3.88 -0.09", "O 3.60 -0.06 -0.07", "O 3.63 -3.96 -0.06", "O 3.58 3.83 -0.06", "O -3.78 3.88 -0.04", "O -3.75 1.82 -1.87", "O -0.07 1.84 -1.92", "Mo -3.77 0.04 -1.71", "Mo -0.09 -3.79 -1.73", "O 3.57 -2.05 -1.94", "Mo -0.09 4.04 -1.76", "O 1.75 -4.05 -2.27", "Mo 3.60 -3.80 -1.73", "O -1.91 3.74 -2.27", "Mo -3.77 3.97 -1.71", "Mo 3.60 0.09 -1.74", "O -0.07 -2.03 -1.86", "Mo -0.08 0.11 -1.74", "O 1.74 -0.16 -2.29", "O 3.57 1.85 -1.94", "Mo 3.59 4.00 -1.73"]}}, "orbital_levels_from_the_vacuum_eV": {"about": "A thin slab's edges differ from a thick crystal's, and may be those of either face. An empty level within 1.2 eV of the vacuum is left out.", "r²SCAN+rVV10": {"clean_slab_over_the_whole_zone": {"highest_filled": -8.9, "lowest_empty": -6.58}, "free_adsorbate": {"highest_filled": -4.74}, "clean_slab_on_the_mesh": {"highest_filled": -9.01, "lowest_empty": -6.4}, "with_the_adsorbate_on_the_mesh": {"highest_filled": -4.57, "lowest_empty": -4.3, "shares_of_those_on_the_adsorbate": [0.02, 0.01]}}, "HSE06": {"clean_slab_over_the_whole_zone": {"highest_filled": -9.62, "lowest_empty": -6.35}, "free_adsorbate": {"highest_filled": -5.38}, "clean_slab_on_the_mesh": {"highest_filled": -9.74, "lowest_empty": -6.15}, "with_the_adsorbate_on_the_mesh": {"highest_filled": -4.73, "lowest_empty": -4.15, "shares_of_those_on_the_adsorbate": [0.01, 0.0]}}}, "notes_on_the_results": {"doubts": ["In HSE06, the DFT code gave the warning gap_may_close for the slab with the adsorbate.", "With the adsorbate the slab has little or no gap in r²SCAN+rVV10, so the energy may depend more than usual on the cell, the mesh and the functional."]}, "runs_below": "They are those on the slab with its adsorbate, and any that ran out of memory. The references' had like inputs, and are left out with their warnings. The first steps were stopped after six on purpose, which the DFT code can call a failure.", "run_times": ["run in the DFT code that needed more memory, 6 runs: 73 to 2,767 s each on 8 vCPUs (AMD EPYC, Intel Xeon).", "relaxations with a learned potential, and not DFT (109 atoms): 88 s on one shared H100.", "search for poses with the learned potential PET-MAD-S 1.6.0 and D3 (109 atoms): 1,875 s on 16 vCPUs (AMD EPYC).", "r²SCAN+rVV10 first steps from several poses in the DFT code, 3 runs (109 atoms): 640 to 1,848 s each on 8 vCPUs (Intel Xeon).", "r²SCAN+rVV10 relaxation, 5 runs (109 atoms): 961 to 2,424 s each on 8 vCPUs (Intel Xeon).", "r²SCAN+rVV10 single point, 6 runs (109 atoms): 327 to 1,569 s each on 16 vCPUs (AMD EPYC, Intel Xeon).", "r²SCAN+rVV10 relaxation, 3 runs (109 atoms): 664 to 3,482 s each on 16 vCPUs (AMD EPYC, Intel Xeon).", "rev-vdW-DF2 and RPBE single points (109 atoms): 557 s on 16 vCPUs (Intel Xeon).", "run in the DFT code that needed more memory: 1,301 s on 16 vCPUs (AMD EPYC).", "HSE06 single point (109 atoms): 1,979 s on 32 vCPUs (AMD EPYC).", "r²SCAN+rVV10 single point (109 atoms): 452 s on 32 vCPUs (AMD EPYC)."]}